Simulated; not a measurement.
{"formula": "Sr3Sc2Bi4", "space_group": "C2/m", "property": "infrared spectrum", "method": {"name": "r²SCAN+rVV10, from the harmonic vibrations at Γ and the Born charges, with the response to a field in r²SCAN", "program": "dft", "known_error": "In our tests of r²SCAN on 200 measured infrared and Raman lines of 41 crystals, half of the frequencies were within 1.6% and nine in ten within 7%, soft ones worst, but no intensity was compared with a measurement."}, "notes": ["By symmetry, the optical modes are 8Ag + 4Bg, seen in Raman spectra alone; and 4Au + 8Bu, seen in infrared spectra alone.", "Only a few kinds of bond are examined in naming a mode's motion, so it may also stretch others.", "The lines are at their harmonic, transverse frequencies. Stability away from Γ wasn't calculated. Intensities are areas, averaged over directions and for a mole of the formula as it's written. A relative one has the largest as 100, and is null where symmetry forbids the line. Brackets give the direction of the field that is absorbed. Only the main shares of the kinetic energy are given.", "The remaining notes are on the crystal's structure and ground state.", "The ground state's two gaps alone don't show whether spin–orbit coupling has inverted the bands.", "Without spin–orbit coupling, the gap in r²SCAN+rVV10 of a compound of Pb, Bi or Po can be far wider than the real one, as it is in PbTe and Bi₂Te₃.", "With spin–orbit coupling a gap in r²SCAN+rVV10 is usually too narrow, unless the bands are inverted, so it needn't be nearer the real one than the gap without."], "caution": "Some of these results are doubtful; see the notes after them.", "structure": {"cell": {"a": 15.142, "b": 4.785, "c": 10.553, "beta": 124.25}, "sites": [["Sr", "2a", 0, 0, 0], ["Sr", "4i", 0.3657, 0, 0.2636], ["Sc", "4i", 0.3212, 0, 0.6505], ["Bi", "4i", 0.0877, 0, 0.4037], ["Bi", "4i", 0.3224, 0, 0.916]], "relaxed_in": "r²SCAN+rVV10", "starting_structure": "a calculated one from the Alexandria database"}, "values": {"infrared_active_lines": 12, "strongest_line_cm-1": 182, "its_intensity_km_per_mol": 284, "total_intensity_km_per_mol": 1844, "highest_polar_longitudinal_frequency_cm-1": 243, "lines": [{"frequency_cm-1": 42, "symmetry": "Bu (⊥ b)", "relative_intensity": 2, "raman_active": false, "kinetic_energy": "Bi 71%, Sr 22%"}, {"frequency_cm-1": 48, "symmetry": "Ag", "relative_intensity": null, "raman_active": true, "kinetic_energy": "Bi 87%"}, {"frequency_cm-1": 49, "symmetry": "Bg", "relative_intensity": null, "raman_active": true, "kinetic_energy": "Bi 64%, Sr 33%"}, {"frequency_cm-1": 50, "symmetry": "Au (∥ b)", "relative_intensity": 8, "raman_active": false, "kinetic_energy": "Bi 83%"}, {"frequency_cm-1": 56, "symmetry": "Ag", "relative_intensity": null, "raman_active": true, "kinetic_energy": "Bi 71%, Sr 22%"}, {"frequency_cm-1": 63, "symmetry": "Bg", "relative_intensity": null, "raman_active": true, "kinetic_energy": "Bi 84%"}, {"frequency_cm-1": 65, "symmetry": "Bu (⊥ b)", "relative_intensity": 32, "raman_active": false, "kinetic_energy": "Bi 70%, Sr 29%"}, {"frequency_cm-1": 68, "symmetry": "Ag", "relative_intensity": null, "raman_active": true, "kinetic_energy": "Bi 81%, Sr 19%"}, {"frequency_cm-1": 82, "symmetry": "Ag", "relative_intensity": null, "raman_active": true, "kinetic_energy": "Bi 69%, Sr 31%"}, {"frequency_cm-1": 84, "symmetry": "Bu (⊥ b)", "relative_intensity": 34, "raman_active": false, "kinetic_energy": "Sr 75%, Bi 24%"}, {"frequency_cm-1": 89, "symmetry": "Au (∥ b)", "relative_intensity": 40, "raman_active": false, "kinetic_energy": "Sr 86%"}, {"frequency_cm-1": 94, "symmetry": "Bg", "relative_intensity": null, "raman_active": true, "kinetic_energy": "Sr 56%, Bi 44%"}, {"frequency_cm-1": 95, "symmetry": "Ag", "relative_intensity": null, "raman_active": true, "kinetic_energy": "Bi 54%, Sr 40%"}, {"frequency_cm-1": 99, "symmetry": "Bu (⊥ b)", "relative_intensity": 31, "raman_active": false, "kinetic_energy": "Sr 56%, Bi 39%"}, {"frequency_cm-1": 100, "symmetry": "Bu (⊥ b)", "relative_intensity": 93, "raman_active": false, "kinetic_energy": "Sr 82%, Bi 18%"}, {"frequency_cm-1": 113, "symmetry": "Ag", "relative_intensity": null, "raman_active": true, "kinetic_energy": "Sr 76%, Bi 24%"}, {"frequency_cm-1": 129, "symmetry": "Au (∥ b)", "relative_intensity": 64, "raman_active": false, "kinetic_energy": "Sr 80%, Bi 19%"}, {"frequency_cm-1": 130, "symmetry": "Bu (⊥ b)", "relative_intensity": 54, "raman_active": false, "kinetic_energy": "Sr 84%, Bi 15%"}, {"frequency_cm-1": 163, "symmetry": "Ag", "relative_intensity": null, "raman_active": true, "kinetic_energy": "Sc 92%", "motion": "stretches Sc–Bi"}, {"frequency_cm-1": 182, "symmetry": "Au (∥ b)", "relative_intensity": 100, "raman_active": false, "kinetic_energy": "Sc 86%", "motion": "stretches Sc–Bi"}, {"frequency_cm-1": 189, "symmetry": "Bu (⊥ b)", "relative_intensity": 97, "raman_active": false, "kinetic_energy": "Sc 83%", "motion": "stretches Sc–Bi"}, {"frequency_cm-1": 192, "symmetry": "Bg", "relative_intensity": null, "raman_active": true, "kinetic_energy": "Sc 92%", "motion": "stretches Sc–Bi"}, {"frequency_cm-1": 236, "symmetry": "Bu (⊥ b)", "relative_intensity": 95, "raman_active": false, "kinetic_energy": "Sc 87%", "motion": "stretches Sc–Bi"}, {"frequency_cm-1": 252, "symmetry": "Ag", "relative_intensity": null, "raman_active": true, "kinetic_energy": "Sc 91%", "motion": "stretches Sc–Bi"}]}, "ground_state": {"method": "r²SCAN+rVV10", "program": "dft", "energy_above_hull_meV_per_atom": 75, "magnetic_order": "none"}, "notes_on_the_results": {"notes": ["The second strongest line, at 189 cm⁻¹, is 97% as strong as the strongest, so a small error could make them change places.", "The Born charges, as means over directions and each element's atoms, are 2.49 for Sr, 2.17 for Sc and −2.95 for Bi. A line's dipole needn't follow from the mean Born charges, since their principal values run from 1.26 to 3.23 for Sr, from 1.19 to 3.05 for Sc and from −3.83 to −2.35 for Bi.", "Spin–orbit coupling more than halves the gap in r²SCAN+rVV10, so these values, which leave it out, may be far off."]}, "run_times": {"this_property": ["r²SCAN+rVV10 finite-difference Γ-point phonons with their ground state (9 atoms, 135 k-points): 73 s on 16 vCPUs (AMD EPYC).", "r²SCAN DFPT permittivity and Born charges with their ground state (9 atoms, 135 k-points, further k-points of its own for the field's response): 74 s on 16 vCPUs (Intel Xeon).", "Together these used 39 vCPU-minutes."]}}